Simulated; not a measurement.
{"formula": "BaSO4", "space_group": "Pnma", "property": "point defect", "of": {"defect": "N on O's site", "site": ["O", "4c", 0.4135, 0.25, 0.8941]}, "method": {"name": "r²SCAN supercell at one k-point, searched from several starting structures in PBEsol, relaxed in VASP, given its energies by single points in our DFT code, corrected for its size, and set against HSE06's band edges", "program": "VASP 6.6.1 for the supercells' structures, with our DFT code for their energies, our DFT code for the band edges and the permittivity, and pydefect 0.10.1 for the correction", "known_error": "Twenty-four acceptors' levels were 0.26 eV from measured ones on average, and mostly too deep; formation energies were 0.5 eV off for Schottky and Frenkel pairs, nearly all in halides, and a like calculation of neutral oxygen vacancies was 0.8 eV off. All those tests but the oxygen vacancies' had VASP's energies for the supercells, and not our DFT code's. The cells weren't relaxed again in our DFT code, which would usually change the energies only slightly. A capture's relaxation and emission peak are more sensitive to that."}, "notes": ["The remaining notes are on the crystal's structure and ground state.", "The gap in r²SCAN is typically 20 to 30% too narrow, by our tests."], "caution": "The crystal's structure or ground state is in some doubt; see the notes after the results.", "values": {"host_band_gap_eV": 8.12, "stable_charges": null, "transition_levels": [{"charges": "+3/+2", "above_valence_band_eV": null, "below_conduction_band_eV": null}, {"charges": "+2/+1", "above_valence_band_eV": null, "below_conduction_band_eV": null}, {"charges": "+1/0", "above_valence_band_eV": 1.79, "below_conduction_band_eV": 6.32}, {"charges": "0/-1", "above_valence_band_eV": 2.94, "below_conduction_band_eV": 5.18}], "formation_energy_with_fermi_level_at_valence_band_top_eV": {"+3": null, "+2": null, "+1": null, "0": 3.59, "-1": 6.53}, "formation_energy_with_fermi_level_in_mid_gap_eV": 2.47, "growth_for_these_energies": {"favours_the_defect": "most", "chemical_potentials_from_elements_at_0_K_eV": {"N": -1.03, "O": -2.46}, "in_equilibrium_with": ["N₂ gas at 1000 K and 1 bar", "solid BaS from the Materials Project"]}, "unpaired_electrons": {"+3": null, "+2": null, "+1": null, "0": 1, "-1": 0}, "capture_of_a_carrier": {"charge_before": 0, "captures": "electron", "zero_phonon_line_eV": 5.18, "relaxation_energy_eV": 1.71, "mean_phonon_energy_meV": 81, "huang_rhys_factor": null, "classical_barrier_to_nonradiative_capture_eV": null, "emission_peak_if_radiative_eV": 3.47, "emission_width_at_300_K_eV": 0.92}}, "structure": {"cell": {"a": 8.905, "b": 5.454, "c": 7.177}, "sites": [["Ba", "4c", 0.1845, 0.25, 0.1578], ["S", "4c", 0.0635, 0.25, 0.6906], ["O", "4c", 0.1851, 0.25, 0.5502], ["O", "4c", 0.4135, 0.25, 0.8941], ["O", "8d", 0.0807, 0.0291, 0.8115]], "relaxed_in": "r²SCAN", "starting_structure": "a measured one from the Crystallography Open Database"}, "ground_state": {"method": "r²SCAN", "program": "our DFT code", "energy_above_hull_meV_per_atom": 0, "magnetic_order": "none"}, "notes_on_the_results": {"notes": ["Charges from +3 to −1 were calculated, in a supercell of 96 atoms whose images lie 11.4 Å apart. There, at one mean-value k-point, away from Γ, VASP relaxed 18 defect structures with PBEsol, and then, with r²SCAN, the best at each charge that the defect held. A relaxation stops, often at its first step in the second functional, once it is predicted to gain under 4 meV more in the first or 8 meV in the second, and that gain is counted. One that runs out of steps may have up to 50 meV left. The size correction (after Kumagai and Oba) uses a static permittivity of 8.5 to 16.0 by axis. Of three sites it is on the one that is lowest at a charge of −1, by 0.00 and 0.01 eV in PBEsol. Its other charges were started only there, and on another site its levels may differ.", "Aligned by the mean electrostatic potential, HSE06's valence-band top lies 0.84 eV below r²SCAN's, and its conduction-band bottom 0.32 eV above r²SCAN's, whose gap is 6.96 eV with the supercell's settings. Unless it is said below, a deep level stays put while those edges move, so its depth changes by that edge's shift.", "The formation energies and levels are from single points in our DFT code with r²SCAN, at the same k-point, on the structures that VASP relaxed: the perfect cell's and the defect's at charges of +3, +2, +1, 0 and −1. The elements' energies are our DFT code's too, as the chemical potentials are. The structures, the spins, the orbitals that decide which states count and the relaxation that follows a capture are VASP's. So are r²SCAN's own gap and band edges above, and the energy by which the perfect crystal traps a carrier, which therefore compares only roughly with the energies here.", "At a charge of −1, it has 1 S at 1.48 Å, where O had 1 S at 1.47 Å. At a charge of 0, with one unpaired electron and 72% of the atoms' spin on one N, it has 1 S at 1.55 Å, where O had 1 S at 1.47 Å. At a charge of +1, it has 1 O at 1.49 Å and 1 S at 1.62 Å, where O had 1 S at 1.47 Å, and lies 0.6 Å off the site, and one O atom has moved 1.1 Å towards the defect's site. At a charge of +2, with one unpaired electron and 66% of the atoms' spin on one N, it has 1 O at 1.38 Å, where O had 1 S at 1.47 Å (of which 1 S is now 1.72 Å away), and lies 0.8 Å off the site, and one O atom has moved 1.3 Å towards the defect's site. At a charge of +3, it has 2 O at 1.43 to 1.49 Å, where O had 1 S at 1.47 Å (of which 1 S is now 1.83 Å away), and lies 1.0 Å off the site, and 3 O atoms have moved 1.0 to 1.3 Å towards the defect's site.", "At a charge of 0 the defect can capture an electron from the conduction-band bottom, which frees 5.18 eV. The atoms then move, by 4.8 amu^½ Å in mass-weighted distance, and give 1.71 eV to phonons, so the emission peaks at 3.47 eV. Of that relaxation, 0.49 eV is the correction for the cell's size, mostly for the ions' polarisation beyond it. The motion and its forces are only those within the cell. By the forces that set off that motion, the phonons' mean energy is 81 meV. That makes the band 0.88 eV wide at half its height in the cold, and 0.92 eV at 300 K. The classical barrier to capture and the Huang–Rhys factor are too sensitive to the small forces that were left on the initial structure to be given. Any error in HSE06's gap passes into these energies. Stiff modes rule the phonons' mean energy, and far softer ones the atoms' motion, so a Huang–Rhys factor made from that energy couldn't be trusted. The electron is taken from its band's edge, though by this method it first traps itself in this crystal, by 2.20 eV, which would lower the zero-phonon line by as much. In our tests in GaN, this method's emission peaks were 0.15 to 0.9 eV too low.", "N₂ and O₂ are taken as no richer than at 1000 K and 1 bar, and all else is at 0 K. With the Fermi level less than 1.59 eV below the conduction-band bottom its energy is below zero, so it would form until it had pushed the Fermi level back.", "The size correction reaches 1.6 eV, so the energy at a charge of +3 is less sure. By this method, the last hole at a charge of +3 and +2 is bound hardly more deeply, if at all, than one that traps itself in the perfect crystal, which gains 1.06 eV with its self-interaction avoided. So it may belong or pass to the host, and those charges may not be stable. Only the nearest neighbours are listed, so longer bonds may be left out. HSE06 often makes so wide a gap too narrow, by a few tenths of an eV or, in the widest, by over 2 eV, so levels may lie further from one edge or both than is given, and one just inside the true gap may be missed. The edges' error also passes into the formation energies of charged states, and of those with a shallow or localised carrier.", "With two or more holes, this defect may have a lower structure than the search found, since the atoms around it can then bond or move in more ways than were tried. So the values that this is likeliest to change aren't given, and the others are for the structures that were found.", "The remaining notes are on the crystal's structure and ground state.", "Learned potentials relaxed some other structures of this formula and put them higher, and DFT didn't calculate them, so one may still be lower."]}, "run_times": {"this_property": ["Our DFT code, r²SCAN single point, 7 runs: from 12 s (24 atoms, 36 k-points) to 2.6 min (96 atoms, 1 k-point, spin-polarised) on 4 vCPUs, summing to 8.7 min.", "Our DFT code, HSE06 single point with band energies (24 atoms, 16 k-points, bands at 2 k-points): 74 s on 16 vCPUs (AMD EPYC).", "Our DFT code, r²SCAN single point with band energies (24 atoms, 64 k-points, bands at 4 k-points): 21 s on 4 vCPUs (AMD EPYC).", "Our DFT code, r²SCAN DFPT Γ-point phonons, permittivity and Born charges with their ground state (24 atoms, 36 k-points, further k-points of its own for the field's response): 50 s on 16 vCPUs (AMD EPYC).", "pydefect, finite-size charge corrections, 22 runs: 2 to 6 s each on 4 vCPUs, summing to 74 s.", "Its runs, timed or not, include those on the perfect crystal, and any on an element, but not those behind its hull of competing phases."]}}